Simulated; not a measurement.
{"formula": "BaMg3Ga2", "space_group": "Immm", "property": "electric field gradients and quadrupole couplings", "method": {"name": "r²SCAN", "program": "dft", "known_error": "In our tests on 74 crystals, 83 quadrupole couplings of various elements lay typically 10% from the measured ones, and within 25% four times in five, though small ones can be far off."}, "notes": ["The gradients are for atoms at rest. Vzz is the tensor's principal value of largest size. A coupling is the size of eQVzz/h, for the isotope's tabulated quadrupole moment Q (Stone, IAEA, INDC(NDS)-0833, 2021). A site's number counts its element's sites in the structure's order."], "caution": "Some of these results are doubtful; see the notes after them.", "structure": {"cell": {"a": 4.448, "b": 7.901, "c": 16.824}, "sites": [["Ba", "4i", 0, 0, 0.3956], ["Mg", "4j", 0.5, 0, 0.0822], ["Mg", "8l", 0, 0.186, 0.184], ["Ga", "4g", 0, 0.1804, 0], ["Ga", "4j", 0.5, 0, 0.2423]], "relaxed_in": "r²SCAN", "starting_structure": "a calculated one from the Alexandria database"}, "values": {"sites": {"Ba": {"Vzz_1e21_V_per_m2": 7.96, "asymmetry": 0.53, "isotope": "137Ba", "quadrupole_coupling_size_MHz": 45.4, "highest_NQR_line_MHz": 23.7}, "Mg1": {"Vzz_1e21_V_per_m2": -1.13, "asymmetry": 0.8, "isotope": "25Mg", "quadrupole_coupling_size_MHz": 5.41, "highest_NQR_line_MHz": 1.48}, "Mg2": {"Vzz_1e21_V_per_m2": 0.56, "asymmetry": 0.96, "isotope": "25Mg", "quadrupole_coupling_size_MHz": 2.72, "highest_NQR_line_MHz": 0.723}, "Ga1": {"Vzz_1e21_V_per_m2": 2.22, "asymmetry": 0.14, "Vzz_axis": "along a", "isotope": "69Ga", "quadrupole_coupling_size_MHz": 9.17, "highest_NQR_line_MHz": 4.6}, "Ga2": {"Vzz_1e21_V_per_m2": 2.19, "asymmetry": 0.74, "Vzz_axis": "along b", "isotope": "69Ga", "quadrupole_coupling_size_MHz": 9.07, "highest_NQR_line_MHz": 4.93}}}, "ground_state": {"method": "r²SCAN", "program": "dft", "energy_above_hull_meV_per_atom": 24, "magnetic_order": "none"}, "notes_on_the_results": {"notes": ["At Ga2, a coarser mesh of k-points changes the gradient by 6%.", "By Löwdin's projections, Ga1's p orbital along the axis of Vzz holds 0.98 electrons, and the two across it 0.99 each on average; Ga2's p orbital along the axis of Vzz holds 1.21 electrons, and the two across it 1.20 each on average. These counts move charge from anions to cations, so they compare only between sites with like neighbours, and to about 0.03 electron. In our tests an imbalance of under 0.2 electron followed the gradient poorly.", "At Ba, Mg1 and Mg2, a coarser mesh of k-points may change the gradient by up to a quarter, or by 0.04 × 10²¹ V/m² where it is small.", "Where the asymmetry is near 1, Vzz's sign and axis say little.", "The remaining notes are on the crystal's structure and ground state.", "Another structure of this formula, one from Alexandria in space group C2/m, lies 15 meV per atom below the crystal."]}, "run_times": {"this_property": ["r²SCAN single point with electric field gradients, 2 runs (12 atoms): 10 s (384 k-points) and 18 s (648 k-points) on 16 vCPUs (AMD EPYC).", "r²SCAN single point (12 atoms, 384 k-points): 16 s on 16 vCPUs (AMD EPYC).", "Together these used 12 vCPU-minutes."]}}